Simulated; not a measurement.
{"stack_from_the_bottom_up": "Al3Sc(111) | about 3 F atoms per nm² | Al3Sc(111)", "subject": "The electrical resistance and the adhesion of a join that holds foreign atoms, such as an etch, a precursor or the air leaves, as at the floor of a via in a chip's wiring.", "series": ["Conductors on both sides of about 3 F atoms per nm² (what changes is the conductor)", "F between two crystals of Al3Sc(111) (what changes is its amount)", "About 3 foreign atoms per nm² between two crystals of Al3Sc(111) (what changes is their element)"], "method": {"structure": "Plane-wave PAW r²SCAN in our DFT code, at 0 K, with a smooth cutoff centred on 570 eV and no spin–orbit coupling. The slab has 119 atoms and 87 Å², with vacuum beyond it and a dipole correction. Its crystals share one plane lattice, at which each bulk was relaxed along the normal. Each lead's outer planes keep that bulk's spacing, and the upper ones move as one block. The rest was relaxed with 12 k-points in the plane and 0.2 eV of Gaussian smearing, without spin.", "search": "The learned potentials PET-MAD-XS and PET-MAD proposed forms, in 990 relaxations and short anneals. Those varied each crystal's translation and twin, the foreign atoms' places, those of a compound's unlike atoms, and the number of each lead's atoms at its face (by whole formula units), which come from or go to its bulk. 2 of 4 independent searches ended within 0.01 J/m² of PET-MAD's lowest. r²SCAN relaxed 12 forms, and the lowest that kept both leads' crystals whole is given. The faces, their orientation and the repeat were chosen, and the foreign atoms were kept at the join and from forming a gas's molecules, so their loss wasn't tried.", "resistance": "Landauer transmission at zero bias between two semi-infinite perfect crystals, from plane-wave PAW DFT in our DFT code, in r²SCAN, PBEsol and LAK (the meta-GGA of Lebeda, Aschebrock and Kümmel), all on one structure. The junction's potential comes from a slab of 215 atoms, with about 15 Å or more of each crystal, k-points that span 38 Å or more, a Gaussian smearing of 0.1 eV and no search for lower electronic states. Each crystal's potential comes from a bulk run of its own. The plane waves fade out smoothly around 570 eV in r²SCAN, 510 eV in PBEsol and 570 eV in LAK. The conductance per area, G, is averaged over the electrons' energies at 300 K, with the atoms at rest, and is summed over 74 inequivalent k-points in r²SCAN, on a fixed mesh of 12×12. With G₁ and G₂ the perfect crystals' ballistic conductances, the specific resistance is 1/G − (1/G₁ + 1/G₂)/2, a formula that takes the arriving electrons' directions to be randomised. 1 fΩ m² is 10⁻¹⁵ Ω m².", "adhesion": "The work of separation is the least that was found for a cut at the join, with the foreign atoms free to take any place on either face, so a fast crack may need more. The leads' atoms only relax after each such move, though that can rebuild a face. None comes from or goes to the bulk on parting, so the faces keep any vacancies of the join. The potentials relaxed 695 partings, and r²SCAN their best 6. Those came from two independent searches, whose works agreed within 0.01 J/m². They tried other places for the foreign atoms only in cuts that ran among them or within about a plane of the nearest, though then from any depth, and only relaxed the other cuts. Each half keeps the stack's plane lattice, and was shaken and relaxed by r²SCAN, with no other search for reconstructions. The energies are single points with 22 k-points and 0.15 eV of smearing, extrapolated to none, each with a search for lower electronic states, which tries other magnetic orders in r²SCAN only. PBEsol and RPBE use r²SCAN's structures, scaled evenly to their own mean volume of the two leads."}, "checks_and_errors": {"resistance": "This method missed its lab check. On sharp joins of 27 pairs of elemental metals, the main method differed from the resistances measured in cold, mostly sputtered multilayers by a factor of 1.8 on average, with 16 too high, and several off by over threefold. A magnet counted by a quarter of the sum of its two spins' resistances. Without the 4 pairs that mix most in those samples the mean factor was 1.6. Where two pairs' measurements differ by over 75%, it ordered them rightly 83% of the time. Through a layer of h-BN it was many orders of magnitude under the one measurement, whose transferred sheet may not have been in clean contact. We found no usable measurement for a conducting liner, a residue or a compound's join. As a second code, SIESTA with TBtrans repeated 88 of our smaller junctions in PBEsol, on the same structures and by the same formula. Of those, 53 had a liner or residue, and 81 were drawn at random. It gave no result on 2 more. It hadn't finished 2 more. Our DFT code's whole resistance differed from SIESTA's by a median 1.9%, and by at most 17%.", "adhesion": "Works of adhesion missed our lab check, on 12 similar pairs, nearly all with Cu. Clean cells at 0 K differed from the measurements, most of which were made hot, by 99% of their size on average (10 too high).", "our_tests_of_these_stacks": "In 12 stacks, longer leads with refined k-points moved the resistance by under 4%, but by 9% through graphene. In eight, denser k-points moved the work by under 1%. The structure is far less sure. Nearly tied forms have differed twofold in resistance. In ten such joins a repeat of 1.6 to 2 times the area, with nearly the same amount, changed the resistance by a median 11% and by up to 33%. It changed the work by a median 11% and by up to 43%, except that the weakest join's doubled. Those changes include any misses of the searches. In 12 drawn at random, a search of twice the effort from another seed ended over 0.01 J/m² lower twice and higher twice, by up to 0.09 J/m² (about 4% of a typical work). ", "limits": "A join with foreign atoms is in the lowest form that was found with the conductors' faces free to rearrange, and not as a process would leave it. Leads of one conductor are aligned or twinned, so their clean join has no ordinary grain boundary and little or no resistance, whereas two conductors' has its own. The repeat is too small for wide islands. Semilocal functionals can make an oxide or a halide conduct too well."}, "layers_in_r²SCAN": {"lower Al3Sc": {"crystal": "L12", "surface_cells": 3, "principal_strains_in_the_plane_percent": [0.0, 0.0], "strain_along_the_normal_percent": 0.0}, "F": {"atoms": {"F": 3}, "atoms_per_nm2": 3.5, "range_of_their_heights_A": 0.14}, "upper Al3Sc": {"crystal": "L12", "surface_cells": 3, "principal_strains_in_the_plane_percent": [0.0, 0.0], "strain_along_the_normal_percent": 0.0, "least_angle_between_its_closest_rows_and_those_of_the_crystal_below_deg": 0, "orientation": "the lower lead's"}, "the_conductor's_atoms_at_the_join_beyond_two_perfect_faces": -4}, "resistance": {"by_method": {"r²SCAN": {"specific_resistance_fOhm_m2": 1.9, "conductance_per_fOhm_m2": 0.2661, "perfect_crystal's_ballistic_conductance_per_fOhm_m2": 0.54, "percent_of_channels_reflected": 50.7, "change_in_the_resistance_on_every_other_k_point_percent": 3.8}, "PBEsol": {"specific_resistance_fOhm_m2": 1.89, "conductance_per_fOhm_m2": 0.2672, "perfect_crystal's_ballistic_conductance_per_fOhm_m2": 0.541, "percent_of_channels_reflected": 50.6, "change_in_the_resistance_on_every_other_k_point_percent": 2.0}, "LAK": {"specific_resistance_fOhm_m2": 1.9, "conductance_per_fOhm_m2": 0.2662, "perfect_crystal's_ballistic_conductance_per_fOhm_m2": 0.54, "percent_of_channels_reflected": 50.7, "change_in_the_resistance_on_every_other_k_point_percent": 3.1}}, "range_across_methods_as_percent_of_their_mean": 0.5, "what_it_adds_to_a_via_of_10_by_10_nm_in_r²SCAN_ohm": 19.0}, "adhesion": {"the weakest cut": {"work_of_separation_J_m2": {"r²SCAN": 1.8, "PBEsol": 1.9, "RPBE": 1.37}, "F_atoms_on_each_half": {"lower": 0, "upper": 3}, "outer_layers_of_each_relaxed_half_ending_at_its_face": {"lower": "9 Al + 3 Sc / 9 Al + 2 Sc", "upper": "9 Al + 3 Sc / 6 Al + 3 Sc / 3 F"}, "work_functions_of_the_parted_faces_in_r²SCAN_eV": {"lower half": 4.28, "upper half": 4.0}}}, "other_low_forms": [{"r²SCAN_energy_over_the_given_form_J_m2": 0.051, "the_conductor's_atoms_at_the_join_beyond_two_perfect_faces": 0, "r²SCAN_specific_resistance_fOhm_m2": 0.814}, {"r²SCAN_energy_over_the_given_form_J_m2": 0.086, "r²SCAN_specific_resistance_fOhm_m2": 1.79}], "with_copper_for_comparison": {"Cu(111) | about 3 F atoms per nm² | Cu(111)": {"specific_resistance_fOhm_m2": {"r²SCAN": 0.25, "PBEsol": 0.247, "LAK": 0.255}, "work_of_separation_J_m2": {"r²SCAN": 2.35, "PBEsol": 2.46, "RPBE": 1.5}, "notes": ["On parting, 1 Cu of the leads moved by over 1 Å (up to 2.6), and the work includes whatever that rebuilding gains."]}}, "bonds_and_charges_in_r²SCAN": {"F": {"its_atoms": {"F": {"atoms": 3, "mean_bader_charge_e": -0.93}}, "their_neighbours": {"F-F": {"shortest_A": 2.38}, "F-Al": {"shortest_A": 1.79, "within_2.14_A": {"for_each_atom": 1.0, "mean_A": 1.85}}, "F-Sc": {"shortest_A": 2.08, "within_2.42_A": {"for_each_atom": 1.7, "mean_A": 2.12}}}, "the_leads'_atoms_that_it_touches_beyond_that_range": {"Sc": {"atoms": 3, "mean_bader_charge_e": 1.51}, "Al": {"atoms": 3, "mean_bader_charge_e": 0.11}}}, "the leads' deeper relaxed planes": {"lower Al3Sc": {"Al": {"atoms": 18, "mean_bader_charge_e": -0.43}, "Sc": {"atoms": 6, "mean_bader_charge_e": 1.28}}, "upper Al3Sc": {"Sc": {"atoms": 6, "mean_bader_charge_e": 1.28}, "Al": {"atoms": 15, "mean_bader_charge_e": -0.44}}}, "net_bader_charge_e_per_nm2": {"F": -3.2}}, "notes": ["From the bottom up, the repeat's layers of atoms around the F are 9 Al + 2 Sc / 1 Sc / 6 Al + 3 F + 2 Sc (over 0.6 Å) / 9 Al + 3 Sc / 9 Al + 3 Sc, with 1.3, 1.2, 2.2 and 2.4 Å between their mean heights. The plane there that the fewest bonds between the leads' atoms cross has 67% as many as in the lower crystal, counting a bond as fading from 2.98 to 3.32 Å.", "On parting, 1 Sc of the leads moved by over 1 Å (up to 1.0), and the work includes whatever that rebuilding gains."], "structure": {"about": "The relaxed slab. Its first 24 atoms and its next 24 are perfect crystal, which the lower and the upper lead continue.", "cell_A": [[10.0101, 0.0, 0.0], [-5.005, 8.669, 0.0], [0.0, 0.0, 35.0]], "atoms_A": [["Al", -1.668, 5.779, 8.859], ["Al", 3.337, 2.89, 8.859], ["Al", 8.342, 0.0, 8.859], ["Al", 0.834, 1.445, 8.859], ["Al", 0.834, 7.224, 8.859], ["Al", 5.839, 4.334, 8.859], ["Al", 0.834, 4.334, 8.859], ["Al", 5.839, 1.445, 8.859], ["Al", -4.171, 7.224, 8.859], ["Sc", -1.668, 2.89, 8.859], ["Sc", 3.337, 0.0, 8.859], ["Sc", 3.337, 5.779, 8.859], ["Al", 1.668, 0.0, 6.5], ["Al", 1.668, 5.779, 6.5], ["Al", 6.673, 2.89, 6.5], ["Al", -0.834, 4.334, 6.5], ["Al", 4.171, 1.445, 6.5], ["Al", 4.171, 7.224, 6.5], ["Al", -0.834, 7.224, 6.5], ["Al", 4.171, 4.334, 6.5], ["Al", -0.834, 1.445, 6.5], ["Sc", -3.337, 5.779, 6.5], ["Sc", 1.668, 2.89, 6.5], ["Sc", 6.673, 0.0, 6.5], ["Sc", 0.02, 5.743, 25.43], ["Sc", 5.025, 2.853, 25.43], ["Sc", -4.985, 8.633, 25.43], ["Al", 2.523, 7.188, 25.43], ["Al", -2.482, 4.298, 25.43], ["Al", 2.523, 1.408, 25.43], ["Al", 2.523, 4.298, 25.43], ["Al", 7.528, 1.408, 25.43], ["Al", -2.482, 7.188, 25.43], ["Al", 0.02, 8.633, 25.43], ["Al", 5.025, 5.743, 25.43], ["Al", 0.02, 2.853, 25.43], ["Sc", 1.689, 2.853, 27.789], ["Sc", 1.689, 8.633, 27.789], ["Sc", -3.316, 5.743, 27.789], ["Al", 4.191, 4.298, 27.789], ["Al", -0.814, 1.408, 27.789], ["Al", -0.814, 7.188, 27.789], ["Al", 4.191, 1.408, 27.789], ["Al", 4.191, 7.188, 27.789], ["Al", -0.814, 4.298, 27.789], ["Al", 1.689, 5.743, 27.789], ["Al", 6.694, 2.853, 27.789], ["Al", -3.316, 8.633, 27.789], ["Al", -1.639, 5.842, 15.985], ["Al", 3.31, 2.81, 15.959], ["Al", 3.311, 8.657, 15.941], ["Al", 0.917, 1.426, 15.959], ["Al", 0.762, 7.228, 15.982], ["Al", 5.861, 4.348, 15.94], ["Al", 0.809, 4.378, 16.025], ["Al", 5.769, 1.364, 15.962], ["Al", -4.065, 7.242, 15.966], ["Sc", 8.329, 2.863, 15.975], ["Sc", -1.649, 8.628, 17.293], ["Sc", 3.363, 5.776, 15.975], ["Al", 1.711, 0.001, 13.631], ["Al", 1.643, 5.801, 13.64], ["Al", 6.652, 2.873, 13.616], ["Al", -0.839, 4.367, 13.642], ["Al", 4.147, 1.407, 13.631], ["Al", 4.196, 7.235, 13.617], ["Al", -0.861, 7.268, 13.65], ["Al", 4.162, 4.308, 13.618], ["Al", -0.807, 1.438, 13.619], ["Sc", 6.656, 5.754, 13.569], ["Sc", 1.652, 2.919, 13.58], ["Sc", 6.704, 0.003, 13.568], ["Al", 0.0, 2.887, 11.228], ["Al", 4.998, -0.001, 11.234], ["Al", 5.003, 5.783, 11.223], ["Al", -2.498, 7.231, 11.236], ["Al", 2.505, 4.333, 11.228], ["Al", 7.505, 1.448, 11.222], ["Al", 2.506, 1.438, 11.237], ["Al", 2.5, 7.218, 11.229], ["Al", -2.497, 4.332, 11.23], ["Sc", -0.007, 0.0, 11.235], ["Sc", 0.003, 5.773, 11.247], ["Sc", 5.007, 2.896, 11.235], ["Sc", 5.026, 2.927, 18.274], ["Sc", 9.966, -0.001, 18.273], ["Al", 2.406, 7.175, 18.337], ["Al", -2.414, 4.393, 18.336], ["Al", 2.431, 4.363, 18.333], ["Al", 7.481, 1.44, 18.327], ["Al", 5.023, 5.8, 18.327], ["Al", 0.009, 2.961, 18.332], ["Sc", 1.651, 2.917, 20.747], ["Sc", 1.782, 8.657, 20.763], ["Sc", 6.625, 5.673, 20.761], ["Al", 4.147, 4.28, 20.65], ["Al", -0.776, 1.437, 20.65], ["Al", -0.77, 7.113, 20.551], ["Al", 4.249, 1.469, 20.756], ["Al", 4.218, 7.202, 20.657], ["Al", -0.825, 4.373, 20.619], ["Al", 1.63, 5.789, 20.619], ["Al", 6.668, 2.837, 20.659], ["Al", -3.4, 8.613, 20.758], ["Sc", -1.642, 8.622, 22.951], ["Sc", 3.359, 5.743, 23.017], ["Sc", -1.649, 2.852, 23.017], ["Al", 5.88, 1.4, 23.092], ["Al", 5.856, 7.165, 23.091], ["Al", 0.839, 4.325, 23.072], ["Al", 0.87, 7.188, 23.066], ["Al", 5.84, 4.268, 23.078], ["Al", 0.852, 1.429, 23.084], ["Al", 3.34, 2.865, 23.084], ["Al", 3.392, 8.633, 23.078], ["Al", -1.655, 5.73, 23.064], ["F", 1.956, 0.005, 18.918], ["F", -0.919, 7.366, 18.783], ["F", 4.022, 1.196, 18.915]]}, "run_times": ["r²SCAN relaxation of a bulk crystal, in our DFT code (4 atoms): 14 s on 16 vCPUs (AMD EPYC).", "r²SCAN relaxation of the bulk crystals on their common plane lattice, in our DFT code (4 atoms): 26 s on 16 vCPUs (AMD EPYC).", "search for the stack's forms with the learned potentials PET-MAD-XS and PET-MAD, 4 runs (119 to 123 atoms): 1,716 to 2,030 s each on 16 vCPUs (AMD EPYC).", "r²SCAN relaxation of the stack, in our DFT code, 12 runs (119 to 123 atoms): 188 to 923 s each on 16 vCPUs (AMD EPYC, Intel Xeon).", "r²SCAN single point of a strained bulk crystal, in our DFT code (4 atoms): 45 s on 16 vCPUs (AMD EPYC).", "r²SCAN single point, in our DFT code, 3 runs (119 to 123 atoms): 820 to 1,350 s each on 32 vCPUs (AMD EPYC 9755, Intel Xeon).", "search for the weakest cut with the learned potentials PET-MAD-XS and PET-MAD, 2 runs (119 atoms): 211 to 257 s each on 16 vCPUs (AMD EPYC).", "r²SCAN relaxation of one of the parted halves, in our DFT code, 12 runs (48 to 71 atoms): 43 to 141 s each on 16 vCPUs (AMD EPYC, Intel Xeon).", "r²SCAN single point, in our DFT code, 2 runs (59 to 60 atoms): 483 to 988 s each on 16 vCPUs (Intel Xeon).", "PBEsol relaxation of a bulk crystal, in our DFT code (4 atoms): 19 s on 16 vCPUs (AMD EPYC).", "PBEsol single point, in our DFT code, 2 runs (59 to 60 atoms): 326 to 664 s each on 16 vCPUs (Intel Xeon).", "RPBE relaxation of a bulk crystal, in our DFT code (4 atoms): 18 s on 16 vCPUs (AMD EPYC).", "RPBE single point, in our DFT code, 2 runs (59 to 60 atoms): 173 to 235 s each on 16 vCPUs (AMD EPYC).", "PBEsol single point, in our DFT code (119 atoms): 604 s on 32 vCPUs (Intel Xeon).", "RPBE single point, in our DFT code (119 atoms): 221 s on 32 vCPUs (AMD EPYC).", "r²SCAN transmission in our DFT code, 3 runs (215 to 219 atoms): 2,958 to 5,632 s each on 32 vCPUs (AMD EPYC 9755, Intel Xeon).", "PBEsol transmission in our DFT code (215 atoms): 1,769 s on 32 vCPUs (Intel Xeon).", "LAK transmission in our DFT code (215 atoms): 3,383 s on 32 vCPUs (AMD EPYC)."]}